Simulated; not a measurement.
{"formula": "La2O2(SO4)", "space_group": "C2/c", "property": "relaxed structure and ground state", "method": {"name": "PBE0", "program": "dft", "in_general": "The crystal is relaxed with density functional theory in a plane-wave PAW code, using PBE0, a hybrid functional with a quarter of exact exchange, with spin. DFT starts from a learned potential's guess (PET-MAD or PET-OMat) where that lies near the starting structure, and from the starting structure too where the guess goes far. A few collinear magnetic orders are tried wherever a moment survives, and the relaxation keeps the starting symmetry unless such an order lowers it. All this is at 0 K, for perfectly ordered crystals, without zero-point energy, spin–orbit coupling, a Hubbard U or long-range dispersion forces. Here r²SCAN relaxes each crystal first and searches its magnetic orders. PBE0 then relaxes it again on a coarser k-mesh, and its energy is corrected to the usual mesh by the change that r²SCAN shows between the two. In HSE06, where we tested it, that leaves an error of about 2 meV per atom in an insulator, and up to 20 in a metal. Where both functionals give a crystal no moments and a gap of over 0.15 eV, and r²SCAN shows that the coarser mesh displaces its structure, that is corrected in the same way."}, "structure": {"cell": {"a": 14.398, "b": 4.287, "c": 8.389, "beta": 107.09}, "sites": [["La", "8f", 0.1678, 0.0052, 0.0838], ["S", "4e", 0, 0.4408, 0.25], ["O", "8f", 0.0008, 0.2384, 0.3934], ["O", "8f", 0.0884, 0.3676, 0.7933], ["O", "8f", 0.2475, 0.4872, 0.6238]], "relaxed_in": "PBE0", "starting_structure": "a calculated one from the Materials Project", "before_relaxation": {"space_group": "C2/c", "cell": {"a": 14.371, "b": 4.28, "c": 8.373, "beta": 107.07}, "sites": [["La", "8f", 0.1673, 0.0059, 0.0836], ["S", "4e", 0, 0.442, 0.25], ["O", "8f", 0.0009, 0.2387, 0.3939], ["O", "8f", 0.0887, 0.3661, 0.7932], ["O", "8f", 0.2473, 0.4868, 0.6236]]}}, "values": {"volume_Å3_per_atom": 13.75, "density_g_per_cm3": 5.45, "formation_energy_eV_per_atom": -2.863, "band_gap_eV": 7.63, "least_direct_gap_eV": 7.77, "magnetic_order": "none"}, "notes_on_the_results": {"notes": ["Relaxed La₂O₂(SO₄): space group C2/c, 18 atoms in the primitive cell, 13.75 Å³ per atom, 5.45 g/cm³", "Neighbours: La has 8 O at 2.38 to 2.85 Å [1 more O at 3.40 Å]. S has 4 O (2 at 1.47 and 2 at 1.48 Å). O1 has 1 S at 1.48 Å and 2 La at 2.68 Å. O2 has 1 S at 1.47 Å and 2 La at 2.83 and 2.85 Å. O3 has 4 La (1 at 2.38, 2 at 2.40 and 1 at 2.44 Å). The shortest La–La distance is 3.73 Å.", "Formation energy: −2.863 eV per atom, from double hcp La (space group P6_3/mmc), orthorhombic S₈ (space group Fddd) and O₂ molecules.", "Magnetism: no moments.", "r²SCAN had relaxed the crystal to 13.77 Å³ per atom.", "Band gap (PBE0): 7.63 eV, indirect, from a point near k = (0.44, 0.31, −0.33) to Γ. The least direct gap is 7.77 eV, at a point near k = (0.45, 0.34, −0.19). On this structure r²SCAN's gap is 5.35 eV, and its least direct gap is 5.54 eV. Here k is in the reciprocal axes of the conventional cell."]}, "run_times": {"this_calculation": ["r²SCAN single point, 2 runs (18 atoms): 5 s (16 k-points) and 12 s (36 k-points, spin-polarised) on 4 vCPUs (AMD EPYC).", "r²SCAN single point, 2 runs (18 atoms, 200 k-points): 8 to 10 s each on 16 vCPUs (AMD EPYC).", "r²SCAN relaxation (18 atoms, 36 k-points, 6 steps): 7 s on 16 vCPUs (AMD EPYC).", "PBE0 relaxation (18 atoms, 16 k-points, 6 steps): 1.7 min on 16 vCPUs (Intel Xeon).", "r²SCAN single point with band energies (18 atoms, 36 k-points, bands at 99 k-points): 12 s on 16 vCPUs (AMD EPYC).", "r²SCAN single point with band energies, 2 runs (18 atoms, 36 k-points): 11 s (bands at 15 k-points) and 14 s (bands at 35 k-points) on 4 vCPUs (AMD EPYC).", "PBE0 single point with band energies (18 atoms, 30 k-points, bands at 4 k-points): 19 s on 16 vCPUs (AMD EPYC).", "Together these used 45 vCPU-minutes."]}}